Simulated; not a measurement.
{"formula": "Ti4ZnSnN2", "space_group": "P-6m2", "property": "electric field gradients and quadrupole couplings", "method": {"name": "r²SCAN", "program": "dft", "known_error": "In our tests on 74 crystals, 83 quadrupole couplings of various elements lay typically 10% from the measured ones, and within 25% four times in five, though small ones can be far off."}, "notes": ["The gradients are for atoms at rest. Vzz is the tensor's principal value of largest size. A coupling is the size of eQVzz/h, for the isotope's tabulated quadrupole moment Q (Stone, IAEA, INDC(NDS)-0833, 2021). A site's number counts its element's sites in the structure's order.", "Spin–orbit coupling is left out, which can move the gradients at and beside Sn. In our tests it moved some heavy elements' by next to nothing, and Bi's in Bi₂Se₃ by over half."], "caution": "Some of these results are doubtful; see the notes after them.", "values": {"sites": {"Ti1": {"Vzz_1e21_V_per_m2": 1.38, "asymmetry": 0.0, "isotope": "49Ti", "quadrupole_coupling_size_MHz": 8.22, "highest_NQR_line_MHz": 1.76}, "Ti2": {"Vzz_1e21_V_per_m2": 1.57, "asymmetry": 0.0, "isotope": "49Ti", "quadrupole_coupling_size_MHz": 9.37, "highest_NQR_line_MHz": 2.01}, "Zn": {"Vzz_1e21_V_per_m2": -9.51, "asymmetry": 0.0, "isotope": "67Zn", "quadrupole_coupling_size_MHz": 28.1, "highest_NQR_line_MHz": 8.42}, "Sn": {"Vzz_1e21_V_per_m2": -26.6, "asymmetry": 0.0}, "N": {"Vzz_1e21_V_per_m2": -0.02}}}, "structure": {"cell": {"a": 3.059, "c": 13.476}, "sites": [["Ti", "2g", 0, 0, 0.3278], ["Ti", "2h", "1/3", "2/3", 0.1616], ["Zn", "1a", 0, 0, 0], ["Sn", "1d", "1/3", "2/3", 0.5], ["N", "2i", "2/3", "1/3", 0.2424]], "relaxed_in": "r²SCAN", "starting_structure": "a calculated one from the Open Quantum Materials Database"}, "ground_state": {"method": "r²SCAN", "program": "dft", "energy_above_hull_meV_per_atom": 39, "magnetic_order": "none"}, "notes_on_the_results": {"notes": ["By Löwdin's projections, N's p orbital along the axis of Vzz holds 1.43 electrons, and the two across it 1.41 each on average. These counts move charge from anions to cations, so they compare only between sites with like neighbours, and to about 0.03 electron. In our tests an imbalance of under 0.2 electron followed the gradient poorly.", "At Ti1, Ti2, Zn and Sn, a coarser mesh of k-points may change the gradient by up to a quarter, or by 0.04 × 10²¹ V/m² where it is small.", "At N the asymmetry comes out as 0.00, with Vzz along c, and 14N's coupling and highest NQR line as 0.0084 and 0.0063 MHz. Only Vzz is given as a value, and it shows only that the gradient is near zero, since in a metal so small a one may be mostly the k-mesh's noise."]}, "run_times": {"this_property": ["r²SCAN single point with electric field gradients (8 atoms, 4,374 k-points): 22 s on 16 vCPUs (AMD EPYC).", "r²SCAN single point with electric field gradients (8 atoms, 2,205 k-points): 40 s on 4 vCPUs (AMD EPYC).", "r²SCAN single point (8 atoms, 1,024 k-points): 30 s on 4 vCPUs (AMD EPYC).", "Together these used 11 vCPU-minutes."]}}